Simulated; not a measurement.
{"reaction": "[Al(C₂O₄)₂(H₂O)₂]⁻ + C₂O₄²⁻ ⇌ [Al(C₂O₄)₃]³⁻ + 2 H₂O", "what": "Binding of C₂O₄²⁻, to give Al(III) with 3 × oxalate, at a net charge of −3", "ligand": {"name": "oxalate", "as_a_neutral_molecule": "C₂H₂O₄", "SMILES_without_its_movable_protons,_and_with_its_donors_numbered": "[O-:1]C(=[O:2])C([O-:3])=[O:4]"}, "about": "An equilibrium in water at 25 °C and infinite dilution, of the sort that decides what wet etches, cleans and polishes dissolve and keep in solution. A complex here has one central atom, and is given in its lowest form found, with whatever number of bound waters that has. Ions and ligands are crossed to fill series, so many of these species would really precipitate, polymerise or react further, or form too slowly to be seen, and none of that is considered.", "series": ["Binding of C₂O₄²⁻, to give M(III) with 3 × oxalate, at a net charge of −3", "Binding of L, with a charge of −2, to give Al(III) with 3 × L, at a net charge of −3", "Binding of C₂O₄²⁻, to give Al(III) with n × oxalate, at a net charge of +3 − 2n"], "method": {"solvent": "There are two models of the water, both inside a continuum. The fuller one gives each solute 12 explicit outer waters, beyond any that are bound to its centre. The other has no outer waters. The continuum has no hydrogen bonds, and hydrates small or highly charged ions too weakly, so without outer waters a reaction that neutralises charge is often too favourable by many powers of ten.", "structures": "The learned potential OrbMol-v2, with a cheap continuum and corrections from DFT, searched the number of bound waters, the donors, the protons' places, the shape and the conformation. The lowest forms were then relaxed in B3LYP-D4 by PySCF, in C-PCM water with SMD's radii, with def2-SVP on H to F, def2-TZVP on heavier atoms (less the main groups' f functions), and diffuse functions on N, chalcogens and halogens. They were ranked by their free energy in ωB97M-V, the main method, less 8 kJ/mol for each bound water, which is our estimate of its gain from outer waters. The lowest was given outer waters, as were any close second and any likely form with one or two more bound waters, which may last only among outer ones. The lowest of those was then taken, by that method and the potential's vibrations, or by DFT's own where those were in doubt. It's used in every method. The model with no outer waters uses the form from which that cluster was begun, which needn't be its own lowest. Except under its clusters, a species is described below as it is with no outer waters.", "outer_waters": "The learned potential searched about 250 arrangements of the outer waters on that form, and B3LYP-D4 relaxed the whole of the likeliest cluster in which the solute keeps its protons and ligands. Its vibrations are from one-sided differences of DFT's forces, less the potential's estimate of their anharmonic error. A solute X has the chemical potential of X(H₂O)₁₂, less that of (H₂O)₁₂ at a twelfth of the liquid's concentration. One minimum so stands for the liquid's many arrangements. Bound waters may come off as it relaxes, which leaves more than 12 outer ones, and those further ones are subtracted at water's own chemical potential. The solute's conformation isn't searched again among the waters, so it may keep an inner hydrogen bond that they would really open. A free ligand, or an ion with only water's ligands, usually has the mean of two or three independent searches. Any CCSD(T) value with outer waters is ωB97M-V's, plus what CCSD(T) changes in the reaction without them, in which each proton is for this counted as H₃O⁺ less H₂O. There is none if a species has another form among the waters.", "free_energies": "All methods share the terms for nuclear motion: a rigid rotor with B3LYP-D4's unscaled harmonic vibrations, from differences of its forces, with Grimme's free-rotor entropy for modes under about 100 cm⁻¹. Small imaginary wavenumbers, which waters' nearly free turns often give, count as real. The terms include the spin's multiplicity and the symmetry number, which for a complex and its clusters is that of its donors on the nearest ideal polyhedron, halved if it's chiral and its ligand isn't. A linear complex has the whole molecule's, if that is larger. Other forms, conformers and orbital degeneracy aren't counted. Solutes are at 1 mol/L, and water is the pure liquid.", "energies": "Final energies are single points by PySCF, in the def2-TZVPD basis with density fitting, in SMD's continuum of water at 25 °C, with SMD18's radii for Br and I and at least 2 Å for each metal. Elements past Kr have def2's scalar-relativistic core potentials, and there is no other relativity, no spin–orbit coupling and no counterpoise correction. The second continuum is C-PCM, with 1.2 times the van der Waals radii (1.32 Å for H, and at least 2.4 Å for metals) and no surface tensions. The values in a vacuum are on the same structures. There most ions with two or more negative charges don't bind their last electrons, which only the basis holds in.", "water": "With outer waters, a water molecule's chemical potential is the step from (H₂O)₁₂ to (H₂O)₁₃, by the means of about 16 searches of each. Without them, it's that of one molecule in the continuum, at 55.34 mol/L.", "properties": "Charges, spins and Wiberg's bond orders are of ωB97M-V's orbitals in SMD, in intrinsic atomic orbitals that are built on the free atoms' Hartree–Fock orbitals. The frontier levels are that calculation's too, where the lowest empty one is often a diffuse state, and the dipole is about the centre of mass.", "tests": "Of 464 species that were searched again with twice the starts, 13 came out over 14 kJ/mol lower with outer waters, which is 2.5 powers of ten in a constant, and 13 as much higher. The largest fall was 25 kJ/mol. Of 925 searches of outer waters on ions that had several, 1 ended over 25 kJ/mol above their middle one, or the lower of two. Such a stray is left out, but wouldn't be noticed in a complex with a ligand, which nearly always has only one. In 189 reactions with no outer waters, ωB97M-V/def2-QZVPPD was 2.9 kJ/mol from the main method on average (4.2% of their free energies' mean size). In 189 reactions with no outer waters, ωB97M-V by Psi4 was 0.9 kJ/mol from the main method on average (1.3% of their free energies' mean size).", "runs": "The runs below include those on rival forms, whose warnings needn't apply to the forms that are used."}, "results": [{"model": "with 12 outer waters", "equation": "[Al(C₂O₄)₂(H₂O)₂]⁻ + C₂O₄²⁻ ⇌ [Al(C₂O₄)₃]³⁻ + 2 H₂O", "known_error": "Against 553 binding constants that were measured, or follow from measured constants, ωB97M-V's values with 12 outer waters were 2.5 powers of ten off on average (50% of their mean size), with a mean error of +1.8. The other methods' average misses were: PBE0-D3(BJ) 3.3, r²SCAN-D4 2.9, CCSD(T) 2.5 (on 131). Between like-charged cases that differ only in the ion or the ligand, the 2741 changes were off by 67% of their measured mean size, and 92% of the 1754 of a power of ten or more had the right sign. Within one oxidation state, the 2708 changes were off by 67% of their measured mean size, and 92% of the 1736 of a power of ten or more had the right sign. The check of ωB97M-V, whose marks were 2 powers of ten, 50% and 85%, was missed. For the 172 with a ligand that we class, like this one, as binding by two donors, the mean error was +2.3, with a standard deviation of 1.8. For the 3 with this case's charges, the mean error was +1.6. For the 10 with this ion, the mean error was +3.8, with a standard deviation of 4.7. For the 9 with this ligand, the mean error was +1.9, with a standard deviation of 1.5.", "scatter": "Independent searches of one solute's outer waters scatter by about 6 kJ/mol, which here is a standard deviation of about 1.5 in the value.", "log₁₀ K of binding": {"ωB97M-V": 3.5, "PBE0-D3(BJ)": 3.3, "r²SCAN-D4": 1.5}, "agreement": "The 3 methods agree in sign, and span 2.0, or 57% of ωB97M-V's value. They share the structures and the model of the water, whose errors aren't in that spread."}, {"model": "with no outer waters", "equation": "[Al(C₂O₄)₂(H₂O)₂]⁻ + C₂O₄²⁻ ⇌ [Al(C₂O₄)₃]³⁻ + 2 H₂O", "known_error": "Against 553 binding constants that were measured, or follow from measured constants, ωB97M-V's values with no outer waters were 9.3 powers of ten off on average (185% of their mean size), with a mean error of +9.3. The other methods' average misses were: PBE0-D3(BJ) 10.0, r²SCAN-D4 10.1, LC-ωPBE-D3(BJ) 10.4, CCSD(T) 9.1 (on 188). Between like-charged cases that differ only in the ion or the ligand, the 2741 changes were off by 121% of their measured mean size, and 93% of the 1754 of a power of ten or more had the right sign. Within one oxidation state, the 2708 changes were off by 120% of their measured mean size, and 93% of the 1736 of a power of ten or more had the right sign. The check of ωB97M-V, whose marks were 2 powers of ten, 50% and 85%, was missed. For the 172 with a ligand that we class, like this one, as binding by two donors, the mean error was +9.8, with a standard deviation of 4.6. For the 3 with this case's charges, the mean error was +9.1. For the 10 with this ion, the mean error was +20.4, with a standard deviation of 11.9. For the 9 with this ligand, the mean error was +8.8, with a standard deviation of 1.9.", "log₁₀ K of binding": {"ωB97M-V": 15.5, "PBE0-D3(BJ)": 14.9, "r²SCAN-D4": 14.9, "LC-ωPBE-D3(BJ)": 15.7}, "agreement": "The 4 methods agree in sign, and span 0.8, or 5% of ωB97M-V's value. They share the structures and the model of the water, whose errors aren't in that spread.", "in_another_continuum": {"ωB97M-V in C-PCM": 21.3}}], "free_energy's_parts_kJ_per_mol": {"ωB97M-V energy in a vacuum": 35.1, "ωB97M-V SMD solvation": -120.0, "B3LYP-D4 nuclear motion, with spin and symmetry": -3.7, "total with no outer waters": -88.6, "ωB97M-V change to the model with outer waters": 68.4, "total with 12 outer waters": -20.2}, "species": [{"species": "[Al(C₂O₄)₂(H₂O)₂]⁻", "spin": "singlet", "coordination_number": 6, "shape": "octahedral", "opposite_each_other": ["H₂O and carboxyl O of C₂O₄", "H₂O and carboxyl O of C₂O₄", "carboxyl O of C₂O₄ and carboxyl O of C₂O₄"], "bonds_to_the_centre": [{"donor": "carboxyl O of C₂O₄", "B3LYP-D4_lengths_Å": [1.868, 1.868, 1.893, 1.894], "ωB97M-V_bond_orders": [0.41, 0.41, 0.39, 0.39]}, {"donor": "H₂O", "B3LYP-D4_lengths_Å": [1.963, 1.966], "ωB97M-V_bond_orders": [0.33, 0.33]}], "ωB97M-V_charges_e": {"Al": 1.48, "C₂O₄, on average": -1.44, "H₂O, on average": 0.21}, "most_positive_proton": {"on": "O", "ωB97M-V_charge_e": 0.449, "B3LYP-D4_bond_length_Å": 0.972}, "ωB97M-V_levels_eV": {"highest filled": -10.023, "lowest empty": 0.649}, "ωB97M-V_dipole_D": 20.83, "ωB97M-V_SMD_solvation_energy_kJ_per_mol": -417.4, "B3LYP-D4_zero_point_energy_kJ_per_mol": 276.7, "symmetry_number": 1.0, "searched": {"relaxations by the learned potential": 924, "constitutions ranked by DFT": 80, "forms that DFT began to relax": 9}, "its_clusters_with_outer_waters": [{"hydrogen_bonds_given_to_the_outer_waters": 4, "hydrogen_bonds_taken_from_them": 7, "ωB97M-V_charge_on_them_e": -0.02, "B3LYP-D4_bonds_to_the_centre_Å": {"carboxyl O of C₂O₄": [1.869, 1.879, 1.912, 1.918], "H₂O": [1.923, 1.93]}, "ωB97M-V_chemical_potential_less_that_with_no_outer_waters_kJ_per_mol": -29.6}]}, {"species": "C₂O₄²⁻", "spin": "singlet", "ωB97M-V_most_negative_donor's_charge_e": -0.78, "ωB97M-V_levels_eV": {"highest filled": -8.676, "lowest empty": 1.176}, "ωB97M-V_dipole_D": 0.0, "ωB97M-V_SMD_solvation_energy_kJ_per_mol": -932.7, "B3LYP-D4_zero_point_energy_kJ_per_mol": 61.3, "symmetry_number": 4, "searched": {"relaxations by the learned potential": 176, "constitutions ranked by DFT": 1, "forms that DFT began to relax": 2}, "its_clusters_with_outer_waters": [{"hydrogen_bonds_given_to_the_outer_waters": 0, "hydrogen_bonds_taken_from_them": 8, "ωB97M-V_charge_on_them_e": -0.58, "ωB97M-V_chemical_potential_less_that_with_no_outer_waters_kJ_per_mol": -24.8}, {"hydrogen_bonds_given_to_the_outer_waters": 0, "hydrogen_bonds_taken_from_them": 8, "ωB97M-V_charge_on_them_e": -0.53, "ωB97M-V_chemical_potential_less_that_with_no_outer_waters_kJ_per_mol": -19.6}, {"hydrogen_bonds_given_to_the_outer_waters": 0, "hydrogen_bonds_taken_from_them": 8, "ωB97M-V_charge_on_them_e": -0.59, "ωB97M-V_chemical_potential_less_that_with_no_outer_waters_kJ_per_mol": -25.5}]}, {"species": "[Al(C₂O₄)₃]³⁻", "spin": "singlet", "coordination_number": 6, "shape": "octahedral", "bonds_to_the_centre": [{"donor": "carboxyl O of C₂O₄", "B3LYP-D4_lengths_Å": [1.905, 1.905, 1.905, 1.905, 1.906, 1.906], "ωB97M-V_bond_orders": [0.38, 0.38, 0.38, 0.38, 0.38, 0.38]}], "ωB97M-V_charges_e": {"Al": 1.43, "C₂O₄, on average": -1.48}, "ωB97M-V_levels_eV": {"highest filled": -9.835, "lowest empty": 0.96}, "ωB97M-V_dipole_D": 0.04, "ωB97M-V_SMD_solvation_energy_kJ_per_mol": -1408.5, "B3LYP-D4_zero_point_energy_kJ_per_mol": 215.1, "symmetry_number": 3.0, "searched": {"relaxations by the learned potential": 792, "constitutions ranked by DFT": 23, "forms that DFT began to relax": 4}, "B3LYP-D4_harmonic_wavenumbers_cm⁻¹": "43 43 64 64 65 71 169 170 207 223 249 250 250 266 266 349 350 350 424 464 465 489 492 492 571 576 576 596 597 603 792 793 806 856 857 858 912 912 920 1311 1311 1326 1409 1409 1432 1702 1702 1707 1712 1712 1732", "B3LYP-D4_atoms_Å": "Al 0.000 0.000 0.000; O -0.177 -1.844 0.445; C -0.140 -2.663 -0.546; O -0.231 -3.887 -0.484; C 0.040 -1.933 -1.916; O 0.118 -0.656 -1.785; O 0.094 -2.562 -2.971; O 3.745 1.164 0.121; C 2.533 0.997 0.008; O 1.879 -0.069 0.306; C 1.607 2.130 -0.541; O 0.372 1.773 -0.589; O 2.064 3.221 -0.875; O -0.316 0.506 1.809; C -1.534 0.795 2.103; O -1.955 1.145 3.204; C -2.492 0.657 0.876; O -1.874 0.286 -0.189; O -3.695 0.889 0.977", "its_clusters_with_outer_waters": [{"hydrogen_bonds_given_to_the_outer_waters": 0, "hydrogen_bonds_taken_from_them": 11, "ωB97M-V_charge_on_them_e": -0.6, "B3LYP-D4_bonds_to_the_centre_Å": {"carboxyl O of C₂O₄": [1.894, 1.9, 1.902, 1.905, 1.908, 1.91]}, "ωB97M-V_chemical_potential_less_that_with_no_outer_waters_kJ_per_mol": -2.6}], "the_first_cluster's_B3LYP-D4_atoms_Å": "Al 0.000 0.000 0.000; O -0.403 -1.792 0.517; C -0.281 -2.679 -0.408; O -0.397 -3.894 -0.279; C 0.038 -2.040 -1.790; O 0.220 -0.776 -1.725; O 0.087 -2.732 -2.812; O 3.826 0.748 0.487; C 2.617 0.711 0.244; O 1.824 -0.260 0.503; C 1.889 1.905 -0.442; O 0.639 1.680 -0.617; O 2.500 2.925 -0.759; O -0.413 0.622 1.750; C -1.617 1.041 1.922; O -2.104 1.442 2.977; C -2.456 0.970 0.611; O -1.794 0.481 -0.373; O -3.626 1.351 0.586; O -1.953 -0.818 4.685; H -2.474 -0.840 5.502; H -2.059 0.087 4.324; O -1.834 -4.779 -3.070; H -1.130 -4.103 -2.957; H -2.200 -4.608 -3.951; O 0.656 -1.408 -5.204; H 0.759 -2.109 -5.863; H 0.458 -1.882 -4.365; O 0.965 4.936 -1.938; H 1.585 5.660 -2.111; H 1.515 4.231 -1.526; O -2.646 -2.070 2.249; H -2.435 -1.722 3.141; H -1.840 -1.913 1.717; O -2.516 -4.704 1.384; H -2.677 -3.839 1.827; H -1.671 -4.544 0.913; O -4.900 1.175 -1.892; H -4.456 1.237 -1.015; H -5.768 1.582 -1.754; O 5.735 2.739 0.066; H 4.995 2.101 0.171; H 5.327 3.509 -0.355; O 2.846 -2.858 1.094; H 2.365 -2.033 0.891; H 3.752 -2.530 1.272; O -3.877 -4.576 -1.115; H -3.143 -4.625 -1.766; H -3.440 -4.624 -0.236; O 0.782 -0.871 3.869; H 0.514 -0.330 3.100; H -0.062 -0.983 4.347; O 5.243 -1.413 1.524; H 4.762 -0.635 1.157; H 5.952 -1.587 0.886"}], "run_times": ["a search by a learned potential (OrbMol-v2, with a cheap continuum), with single points by B3LYP-D4 in C-PCM water in PySCF, 2 runs (25 to 28 atoms): 502 to 622 s each on 16 vCPUs (AMD EPYC).", "relaxation of the likeliest forms by B3LYP-D4 in C-PCM water, in PySCF (22 atoms): 1,111 s on 8 vCPUs (AMD EPYC).", "a search by a learned potential (OrbMol-v2, with a cheap continuum), with single points and forces by B3LYP-D4 in C-PCM water in PySCF, 3 runs (25 to 28 atoms): 654 to 852 s each on 16 vCPUs (AMD EPYC).", "a search by a learned potential (OrbMol-v2, with a cheap continuum), with single points by B3LYP-D4 in C-PCM water in PySCF, 2 runs (3 to 6 atoms): 18 to 52 s each on 8 vCPUs (AMD EPYC).", "relaxation of the likeliest forms by B3LYP-D4 in C-PCM water, in PySCF, 2 runs (3 to 6 atoms): 17 to 27 s each on 4 vCPUs (AMD EPYC).", "vibrations by B3LYP-D4 in C-PCM water, in PySCF, 2 runs (3 to 6 atoms): 5 to 36 s each on 4 vCPUs (AMD EPYC).", "def2-TZVPD single points in PySCF, in four functionals in SMD water, and in ωB97M-V also in C-PCM and a vacuum, 6 runs (3 to 19 atoms): 11 to 1,237 s each on 4 vCPUs (AMD EPYC).", "vibrations by B3LYP-D4 in C-PCM water, in PySCF, 2 runs (19 atoms): 423 to 885 s each on 16 vCPUs (AMD EPYC).", "a search of outer waters by a learned potential (OrbMol-v2, with a cheap continuum), 5 runs (42 to 55 atoms): 415 to 1,376 s each on 32 vCPUs (AMD EPYC, Intel Xeon).", "relaxation with outer waters by B3LYP-D4 in C-PCM water, in PySCF, 4 runs (42 to 55 atoms): 591 to 2,362 s each on 16 vCPUs (AMD EPYC, Intel Xeon).", "vibrations with outer waters by B3LYP-D4 in C-PCM water, in PySCF, 9 runs (42 to 55 atoms): 1,340 to 2,714 s each on 32 vCPUs (AMD EPYC, Intel Xeon).", "def2-TZVPD single points in PySCF, in three functionals in SMD water, 2 runs (55 atoms): 872 to 1,296 s each on 32 vCPUs (AMD EPYC).", "def2-TZVPD single points in PySCF, in three functionals in SMD water, 3 runs (42 atoms): 539 to 714 s each on 16 vCPUs (AMD EPYC).", "relaxation of the likeliest forms by B3LYP-D4 in C-PCM water, in PySCF (22 atoms): 204 s on 16 vCPUs (Intel Xeon).", "def2-TZVPD single points in PySCF, in four functionals in SMD water, and in ωB97M-V also in C-PCM and a vacuum (19 atoms): 687 s on 8 vCPUs (AMD EPYC).", "relaxation with outer waters by B3LYP-D4 in C-PCM water, in PySCF (55 atoms): 1,026 s on 32 vCPUs (Intel Xeon)."]}